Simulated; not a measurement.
{"formula": "MgSnSb2", "space_group": "I-42d", "property": "surface energy and band edges", "of": {"face": "(1 1 2)", "terminations": ["2 Sb, with MgSn at 0.94 Å beneath it as cut", "MgSn, with 2 Sb at 0.94 Å beneath it as cut"]}, "method": {"name": "r²SCAN+rVV10 on a slab", "program": "dft"}, "notes": ["The cut breaks 2.7 Mg–Sb (2.81 Å) and 2.7 Sn–Sb (2.82 Å) bonds per nm², for the two new faces together.", "The slab's two sides differ, so its energy and stress are their means, and any pair of numbers is in the order of the terminations.", "The slab is bare and stoichiometric. A learned potential (PET-OMat) chose its cut.", "The values leave out spin–orbit coupling.", "The remaining notes are on the crystal's structure and ground state.", "Without spin–orbit coupling, a narrow gap in r²SCAN+rVV10 of a compound of Sb, Te, Hg or Tl can be too wide as well as too narrow.", "With spin–orbit coupling a gap in r²SCAN+rVV10 is usually too narrow, so it needn't be nearer the real one than the gap without."], "caution": "Some of these results are doubtful; see the notes after them.", "structure": {"cell": {"a": 6.538, "c": 12.842}, "sites": [["Mg", "4a", 0, 0, 0], ["Sn", "4b", 0, 0, 0.5], ["Sb", "8d", 0.249, 0.25, 0.125]], "relaxed_in": "r²SCAN+rVV10", "starting_structure": "a calculated one, made by putting other elements into a structure from the Materials Project or the Crystallography Open Database and relaxing it with the learned potential PET-OMat", "slab": {"atoms": 40, "thickness_A": 18.8, "surface_cell": {"a": 7.91, "b": 9.25, "gamma": 90.0}}}, "values": {"mean_surface_energy_J_per_m2": null, "ionisation_energy_eV": null, "electron_affinity_eV": null}, "ground_state": {"method": "r²SCAN+rVV10", "program": "dft", "energy_above_hull_meV_per_atom": 22, "magnetic_order": "none"}, "notes_on_the_results": {"notes": ["As cut, the slab has an electric field inside, from a polar cut or from charge that passes between its sides, and it wasn't relaxed. Another termination of this face needn't have one. Such a field tilts a slab's levels, and makes its energy depend on its thickness. So its figures are unreliable, and none is given as a value."], "on_the_method": {"known_error": "None applies, since it gives no value."}}, "run_times": {"this_property": ["The learned potential PET-OMat, first guess at the structure, which DFT may not use (8 atoms): 11 s on 4 vCPUs (AMD EPYC).", "The learned potential PET-OMat, screening and relaxations of candidate slabs, 4 runs (at most 128 atoms): from 30 s (1 face) to 4.5 min (13 faces) on 16 vCPUs, summing to 6.9 min.", "r²SCAN+rVV10 single point, 28 runs: from 13 s (24 atoms, 9 k-points, cell with vacuum) to 3.5 min (64 atoms, 35 k-points, cell with vacuum) on 16 vCPUs (AMD EPYC), summing to 29 min.", "r²SCAN+rVV10 single point, 2 runs: 19 s (8 atoms, 120 k-points) and 37 s (16 atoms, 60 k-points) on 4 vCPUs (AMD EPYC).", "r²SCAN+rVV10 single point, 2 runs (8 atoms): 19 s (128 k-points) and 39 s (144 k-points) on 4 vCPUs (AMD EPYC).", "r²SCAN+rVV10 single point (24 atoms, 16 k-points, cell with vacuum): 33 s on 16 vCPUs (AMD EPYC).", "r²SCAN+rVV10 relaxation in a fixed cell, 10 runs (cell with vacuum): from 38 s (32 atoms, 8 k-points, 5 steps) to 4.7 min (64 atoms, 8 k-points, 6 steps) on 16 vCPUs (AMD EPYC), summing to 18 min.", "r²SCAN+rVV10 single point with band energies, 4 runs (cell with vacuum): from 84 s (40 atoms, 16 k-points, bands at 20 k-points) to 6.3 min (64 atoms, 12 k-points, bands at 17 k-points) on 16 vCPUs (AMD EPYC), summing to 12 min.", "r²SCAN+rVV10 single point with band energies (8 atoms, 75 k-points, bands at 1 k-point): 13 s on 4 vCPUs (AMD EPYC).", "HSE06 single point with band energies (8 atoms, 75 k-points, bands at 2 k-points): 97 s on 16 vCPUs (Intel Xeon).", "HSE06 single point, 4 runs (cell with vacuum): from 1.7 min (24 atoms, 9 k-points) to 7.8 min (48 atoms, 6 k-points) on 16 vCPUs (AMD EPYC), summing to 14 min.", "r²SCAN+rVV10 relaxation in a fixed cell (24 atoms, 9 k-points, cell with vacuum, 5 steps): 65 s on 4 vCPUs (Intel Xeon 6975P-C).", "Together these used 22 vCPU-hours.", "These runs were for 7 cuts of its faces together."]}}